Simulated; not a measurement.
{"material": "amorphous SiO₂/largely crystalline HfO₂ with an oxide layer of 75% Sc and 25% Be", "family": "dipole layers between amorphous silica and largely crystalline hafnia", "design": {"dopant": "Be", "codopant": "Sc", "share": 75}, "added_cations_1e14_per_cm2": {"Be": 1.81, "Sc": 5.44}, "method": "Learned potentials made this structure. NEP89 quenched the two films, and PET-MAD relaxed them, and then, with every mass set to 25 u, melted the middle of the stack at 5000 K, held it at 3200 K for 4.5 ps, cooled it to 1400 K in 9 ps and then to 100 K, and relaxed it. r²SCAN at 500 eV (PAW, Γ point, dipole correction) then relaxed it for up to 12 steps, towards 0.12 eV/Å. Atoms tagged 0 stayed where the potentials put them, and those tagged 2 moved as one body. The undoped stacks' and crystalline oxides' values were calculated beforehand in the DFT code, with the same PAW files. A threshold shift is the vacuum step of a blank, which is the same stack with a layer of HfO₂, less this stack's.", "check_against_measurements": "This method missed its check: for six elements, differences between mean shifts were 0.32 V off, where 0.25 was allowed and predicting no change gives 0.44. That supports a large change's direction, and not its size. The other quantities are unchecked. No measured shift was compared for Be. Measured with Sc alone, in other stacks: −0.05 V for a whole film of its oxide, with fixed charge taken out (Adachi et al., ECS Transactions 11(4), 157, 2007).", "limits": "There is no silicon channel, gate metal or fixed charge, and the layer was put at the interface by hand. The potentials have no explicit long-range electrostatics. PET-MAD's energies favour large dipoles more than r²SCAN's do, so it probably exaggerates differences between layers. The slab's free faces can set its gap. The melt's height is fixed by an assumed volume for each oxide, which the added thickness mostly repeats.", "note": "This is one small glass. Its step scatters from glass to glass by 0.6 to 1.2 V, depending on the layer, so only the mean of many is a prediction. A state's shares are as the DFT code divides it among the atoms, and another division would give other shares.", "zero_of_the_shifts": "The blank only adds HfO₂ to HfO₂, which should shift nothing, yet its vacuum step lies 0.26 ± 0.05 V from that of the stack with no layer, for an unknown cause. So the zero of these shifts is unsure by about that much, and those from the blank were mostly more negative than the measured ones. This layer's mean shift is negative from the blank and positive from the stack with no layer, so the calculation doesn't show which way it moves a threshold.", "threshold_shift_of_all_cells_V": {"mean": -0.103, "standard_error": 0.061, "cells": 128, "mean_from_the_stack_with_no_layer": 0.162}, "r2SCAN": {"vacuum_step_hafnia_less_silica_eV": -0.646, "slab_gap_eV": 4.214, "highest_filled_state_shares": {"Si": 0.0, "O": 0.95, "Hf": 0.04, "Sc": 0.0, "Be": 0.0}, "lowest_empty_state_shares": {"Si": 0.01, "O": 0.23, "Hf": 0.07, "Sc": 0.67, "Be": 0.01}, "threshold_shift_V": -0.882, "largest_force_left_eV_per_angstrom": 0.115, "dopants": {"Be": {"effective_coordination_number": 2.98, "oxygen_bond_angstrom": 1.542, "share_of_its_oxygens_on_Si": 0.33, "share_of_its_oxygens_on_Hf": 0.5}, "Sc": {"effective_coordination_number": 4.97, "oxygen_bond_angstrom": 2.086, "share_of_its_oxygens_on_Si": 0.3, "share_of_its_oxygens_on_Hf": 0.83}}, "Si_O_Si_bridges": 42, "oxygens_on_one_Si": 12, "O_O_bonds": 0}, "structure_from_the_learned_potentials": {"cell_angstrom": [10.5, 10.5, 29.0], "elements": "Si O O O O O O O O O Si O Si O O Si Si Si O O O O Si O O O O O Si O O Si O O O Si Si O O O O O O O O Si O Si O O Si Si Si O Si Si Si Si O O Si O O Si O O O Si O O Si O O O Hf Hf Hf O O Hf Hf O O O O Hf O O O Hf O O Hf O O O Hf O O Hf Hf Hf O Hf O O O O Hf O Hf O O O Hf Hf O O O O Hf O Hf O Hf O O O O Hf O O O O O O O Hf O O O O Hf Hf O O Sc Sc O Sc O Sc Be O O O Sc O O Sc Be O O", "tags": "1011111110001011000010010010010011111100010010001011111110001100110001112112111111112222111212121212212112212222211121222121221212221121112112221111111111111111111", "positions_angstrom": [[3.522, 2.069, 11.745], [1.604, 3.578, 8.892], [9.045, 1.492, 10.052], [0.438, 2.785, 11.099], [7.586, 5.955, 12.494], [8.05, 9.668, 10.044], [7.057, 0.798, 11.901], [5.599, 4.841, 10.833], [5.488, 9.53, 10.878], [5.848, 6.997, 9.255], [1.526, 3.075, 7.359], [8.261, 9.441, 5.628], [6.367, 1.683, 13.093], [1.726, 1.472, 7.294], [9.868, 7.063, 12.143], [0.759, 6.807, 11.356], [8.939, 3.014, 6.274], [4.393, 4.19, 7.301], [9.164, 0.213, 7.751], [5.529, 4.785, 6.242], [3.988, 1.208, 10.461], [5.599, 0.946, 6.456], [9.341, 0.075, 6.133], [1.885, 6.949, 12.526], [7.541, 5.536, 7.812], [2.897, 3.779, 6.695], [0.132, 5.84, 15.7], [0.413, 10.182, 5.871], [8.28, 0.438, 9.071], [0.946, 5.328, 10.729], [4.138, 5.215, 8.534], [7.196, 8.347, 6.26], [3.561, 2.662, 19.462], [7.562, 8.505, 12.178], [0.753, 0.187, 10.221], [10.353, 1.291, 10.983], [1.47, 9.334, 9.722], [2.449, 1.244, 12.631], [1.435, 9.415, 8.111], [3.192, 10.084, 6.223], [8.231, 4.339, 5.57], [7.012, 3.124, 13.526], [5.116, 2.912, 7.997], [6.744, 0.899, 8.786], [8.311, 6.836, 10.079], [7.1, 5.345, 6.252], [7.702, 2.66, 7.298], [7.386, 6.855, 8.756], [2.95, 9.326, 10.375], [7.171, 6.848, 5.572], [1.481, 3.829, 10.471], [4.835, 5.875, 9.854], [1.146, 0.644, 13.482], [4.89, 2.336, 12.615], [4.279, 10.173, 10.032], [8.314, 7.126, 11.684], [7.029, 9.776, 11.308], [1.708, 10.411, 6.855], [7.702, 8.119, 7.789], [9.097, 1.572, 5.482], [3.182, 5.997, 16.918], [4.372, 5.852, 13.147], [4.488, 10.1, 8.452], [6.295, 1.896, 7.594], [0.82, 7.938, 10.2], [10.314, 0.753, 12.528], [5.653, 8.899, 6.278], [4.717, 10.113, 6.843], [10.487, 3.394, 6.785], [2.9, 3.491, 11.232], [3.503, 6.976, 12.352], [3.773, 6.727, 10.768], [4.663, 5.972, 23.518], [8.815, 0.651, 17.406], [6.078, 4.799, 12.783], [6.102, 9.476, 21.991], [10.279, 5.883, 17.905], [3.98, 8.273, 13.245], [6.411, 0.626, 14.278], [7.661, 0.827, 19.192], [5.009, 2.47, 18.056], [6.332, 9.138, 19.91], [3.281, 4.459, 17.439], [1.422, 9.133, 16.698], [2.221, 5.974, 23.466], [0.851, 2.475, 21.986], [9.914, 9.474, 23.518], [4.987, 0.725, 21.7], [3.53, 6.28, 19.473], [5.531, 0.15, 15.931], [4.611, 6.81, 17.086], [10.236, 7.725, 21.703], [2.009, 7.746, 19.381], [4.988, 7.724, 21.704], [7.073, 7.754, 17.951], [10.237, 4.225, 21.702], [10.177, 9.668, 17.749], [2.221, 2.475, 23.459], [3.536, 0.986, 17.554], [8.767, 4.223, 23.095], [6.104, 2.474, 21.996], [7.444, 4.304, 19.402], [9.914, 5.974, 23.517], [5.108, 7.56, 18.995], [3.608, 8.884, 18.991], [4.987, 4.223, 21.703], [2.263, 0.722, 21.504], [0.589, 4.066, 17.976], [0.852, 5.975, 21.992], [2.221, 9.478, 23.464], [3.515, 4.222, 23.092], [7.472, 2.477, 23.474], [7.515, 4.22, 21.511], [1.006, 5.882, 19.879], [2.226, 4.249, 19.314], [8.177, 7.813, 19.589], [7.515, 0.73, 21.511], [6.096, 8.652, 15.552], [7.514, 7.724, 21.51], [4.662, 9.474, 23.515], [3.515, 0.723, 23.089], [10.212, 7.791, 18.672], [6.101, 5.973, 21.993], [6.138, 0.692, 17.895], [3.516, 7.723, 23.093], [7.472, 9.478, 23.464], [8.888, 9.713, 19.47], [2.265, 4.226, 21.505], [6.314, 6.076, 19.915], [8.766, 7.724, 23.094], [9.915, 2.473, 23.515], [10.236, 0.724, 21.7], [2.913, 6.511, 15.359], [8.462, 5.69, 16.716], [4.662, 2.472, 23.518], [5.482, 2.336, 16.026], [0.894, 0.943, 17.765], [2.287, 0.926, 19.335], [7.472, 5.975, 23.466], [1.789, 6.692, 17.529], [9.488, 8.475, 16.152], [2.264, 7.724, 21.509], [0.852, 9.474, 21.99], [8.767, 0.724, 23.094], [1.617, 9.588, 13.817], [8.666, 2.687, 18.96], [7.741, 7.524, 16.137], [2.185, 0.388, 16.173], [8.834, 5.769, 19.369], [6.906, 3.82, 15.83], [1.135, 2.472, 19.908], [9.899, 2.412, 17.36], [3.176, 9.434, 13.876], [1.177, 9.65, 19.774], [3.791, 10.227, 15.06], [1.013, 1.388, 14.896], [1.001, 7.604, 15.437], [6.304, 4.074, 17.764], [6.275, 2.464, 19.831], [4.879, 7.084, 14.944], [9.414, 4.896, 15.738], [6.265, 5.542, 14.863], [8.948, 3.418, 15.847]]}, "structure_after_r2SCAN": {"cell_angstrom": [10.5, 10.5, 29.0], "elements": "Si O O O O O O O O O Si O Si O O Si Si Si O O O O Si O O O O O Si O O Si O O O Si Si O O O O O O O O Si O Si O O Si Si Si O Si Si Si Si O O Si O O Si O O O Si O O Si O O O Hf Hf Hf O O Hf Hf O O O O Hf O O O Hf O O Hf O O O Hf O O Hf Hf Hf O Hf O O O O Hf O Hf O O O Hf Hf O O O O Hf O Hf O Hf O O O O Hf O O O O O O O Hf O O O O Hf Hf O O Sc Sc O Sc O Sc Be O O O Sc O O Sc Be O O", "tags": "1011111110001011000010010010010011111100010010001011111110001100110001112112111111112222111212121212212112212222211121222121221212221121112112221111111111111111111", "positions_angstrom": [[3.459, 2.104, 11.703], [1.604, 3.578, 8.892], [9.039, 1.499, 10.031], [0.399, 2.813, 11.084], [7.459, 5.895, 12.535], [8.049, 9.644, 10.012], [7.072, 0.777, 11.818], [5.615, 4.794, 10.8], [5.46, 9.516, 10.866], [5.848, 6.997, 9.255], [1.526, 3.075, 7.359], [8.261, 9.441, 5.628], [6.279, 1.542, 13.023], [1.726, 1.472, 7.294], [9.784, 6.959, 12.172], [0.654, 6.777, 11.326], [8.939, 3.014, 6.274], [4.393, 4.19, 7.301], [9.164, 0.213, 7.751], [5.529, 4.785, 6.242], [3.896, 1.178, 10.451], [5.599, 0.946, 6.456], [9.341, 0.075, 6.133], [1.795, 6.771, 12.484], [7.541, 5.536, 7.812], [2.897, 3.779, 6.695], [-0.177, 5.129, 15.644], [0.413, 10.182, 5.871], [8.28, 0.438, 9.071], [0.838, 5.343, 10.605], [4.138, 5.215, 8.534], [7.196, 8.347, 6.26], [3.211, 2.113, 19.439], [7.524, 8.457, 12.134], [0.768, 0.225, 10.2], [10.342, 1.31, 10.968], [1.439, 9.34, 9.729], [2.386, 1.387, 12.655], [1.435, 9.415, 8.111], [3.192, 10.084, 6.223], [8.231, 4.339, 5.57], [6.943, 2.931, 13.565], [5.116, 2.912, 7.997], [6.744, 0.899, 8.786], [8.285, 6.773, 10.094], [7.1, 5.345, 6.252], [7.702, 2.66, 7.298], [7.386, 6.855, 8.756], [2.928, 9.273, 10.353], [7.171, 6.848, 5.572], [1.434, 3.854, 10.452], [4.854, 5.846, 9.846], [1.131, 0.618, 13.423], [4.876, 2.356, 12.51], [4.24, 10.152, 10.03], [8.225, 7.037, 11.71], [7.014, 9.735, 11.268], [1.708, 10.411, 6.855], [7.702, 8.119, 7.789], [9.097, 1.572, 5.482], [2.859, 5.411, 16.816], [4.235, 5.581, 13.068], [4.488, 10.1, 8.452], [6.295, 1.896, 7.594], [0.722, 7.986, 10.249], [10.275, 0.776, 12.501], [5.653, 8.899, 6.278], [4.717, 10.113, 6.843], [10.487, 3.394, 6.785], [2.868, 3.537, 11.186], [3.412, 6.763, 12.305], [3.736, 6.648, 10.729], [4.274, 5.362, 23.44], [8.44, -0.026, 17.306], [6.005, 4.618, 12.772], [5.713, 8.866, 21.914], [9.935, 5.249, 17.85], [3.88, 8.003, 13.247], [6.127, 0.325, 14.041], [7.269, 0.162, 19.112], [4.643, 1.895, 17.998], [5.983, 8.548, 19.812], [2.968, 3.887, 17.352], [1.065, 8.564, 16.477], [1.832, 5.364, 23.389], [0.463, 1.865, 21.909], [9.525, 8.864, 23.44], [4.598, 0.115, 21.623], [3.177, 5.663, 19.395], [5.437, -0.312, 15.761], [4.26, 6.278, 17.01], [9.847, 7.115, 21.626], [1.66, 7.138, 19.316], [4.599, 7.114, 21.627], [6.759, 7.088, 17.877], [9.848, 3.615, 21.624], [9.832, 9.019, 17.642], [1.832, 1.865, 23.382], [3.119, 0.478, 17.572], [8.379, 3.613, 23.018], [5.716, 1.864, 21.919], [7.089, 3.679, 19.348], [9.525, 5.364, 23.44], [4.772, 6.958, 18.925], [3.258, 8.258, 18.931], [4.598, 3.613, 21.626], [1.874, 0.112, 21.427], [0.264, 3.451, 17.904], [0.464, 5.365, 21.914], [1.833, 8.868, 23.387], [3.126, 3.612, 23.015], [7.084, 1.867, 23.396], [7.126, 3.61, 21.433], [0.642, 5.274, 19.796], [1.907, 3.667, 19.241], [7.841, 7.186, 19.524], [7.126, 0.12, 21.434], [5.917, 8.172, 15.472], [7.125, 7.114, 21.432], [4.274, 8.864, 23.438], [3.126, 0.113, 23.012], [9.886, 7.164, 18.602], [5.713, 5.363, 21.916], [5.766, 0.1, 17.784], [3.128, 7.113, 23.016], [7.083, 8.868, 23.387], [8.539, 9.083, 19.387], [1.876, 3.616, 21.428], [5.956, 5.468, 19.849], [8.378, 7.114, 23.016], [9.527, 1.863, 23.438], [9.847, 0.114, 21.622], [2.613, 5.925, 15.256], [8.134, 4.964, 16.638], [4.274, 1.862, 23.441], [5.253, 1.836, 15.98], [0.517, 0.283, 17.687], [1.898, 0.345, 19.272], [7.084, 5.365, 23.389], [1.456, 6.104, 17.422], [9.188, 7.714, 16.086], [1.876, 7.114, 21.432], [0.463, 8.864, 21.912], [8.379, 0.114, 23.017], [1.618, 9.564, 13.534], [8.278, 2.029, 18.897], [7.407, 6.822, 16.041], [1.896, -0.142, 16.107], [8.475, 5.139, 19.285], [6.646, 3.379, 15.851], [0.747, 1.87, 19.825], [9.571, 1.763, 17.354], [3.065, 9.179, 13.814], [0.816, 9.037, 19.684], [3.632, 9.772, 15.124], [0.935, 1.149, 14.921], [0.674, 6.891, 15.428], [5.92, 3.543, 17.747], [5.895, 1.837, 19.751], [4.578, 6.704, 14.936], [9.143, 4.169, 15.696], [6.063, 5.25, 14.863], [8.632, 2.722, 15.84]]}, "run_times": ["melt and quench of 2 cells with the learned potential PET-MAD, 64 runs (163 atoms): 2,626 to 5,977 s each on 4 vCPUs (AMD EPYC, Intel Xeon).", "r²SCAN relaxation, 128 runs (163 atoms): 97 to 1,027 s each on 16 vCPUs (AMD EPYC, Intel Xeon).", "HSE06 single point, 4 runs (163 atoms): 608 to 987 s each on 16 vCPUs (AMD EPYC, Intel Xeon)."]}